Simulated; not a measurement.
{"property": "hyperfine couplings of a paramagnetic defect, as ESR and ENDOR would see them", "host": "silicon", "formula": "Si", "defect": "an interstitial Fe next to an interstitial H", "symbol": "Fe_i–H_i", "charge": 0, "spin_S": "3/2", "method": "Every coupling is calculated by DFT, and not measured, in the plane-wave PAW program VASP 6.6.1 (a patched build), with the tensors as in Szász, Hornos, Marsman and Gali (Phys. Rev. B 88, 075202). Each is under its method's name: the screened hybrid HSE06; DD-PBE0, an unscreened hybrid with a share of 1/ε∞ = 0.089 of exact exchange (with ε∞ from HSE06 in our DFT code); the meta-GGA r²SCAN; or the GGA PBEsol. With less exact exchange a trapped carrier tends to spread further. The cell has 216 sites, on r²SCAN's lattice from our DFT code, with the Γ point alone, a cutoff of 400 eV and the PAW files Fe_pv, H and Si_GW. The starting structure and the spin came from an earlier search over sites, shapes and spins, in r²SCAN and HSE06 in our DFT code. HSE06 relaxed it at that spin, aiming at forces under 0.05 eV/Å. Each method was then made self-consistent at that one structure and spin, from HSE06's orbitals. To show the one k-point's error, which is probably smaller in the hybrids, PBEsol was also run on a 2×2×2 Monkhorst–Pack mesh. The contact term includes VASP's perturbative term for the core's polarisation at Fe, which VASP finds with a GGA's potential in every method. It leaves out the frozen core's polarisation at Si. No zero-field splitting is given, since this method can't give one for spins on heavier atoms or on separate anions. The calculation is scalar-relativistic, with no spin–orbit coupling, and so has no g shift and no orbital term. It has no vibrations either. Nuclear spins, moments and abundances are from EasySpin's table, after Stone (IAEA INDC(NDS)-0658 and 0650).", "lab_check": "For transition-metal guests' own nuclei, the method missed its check against 28 measured couplings: HSE06's median error in a coupling's size was 39%, with 8 within 30%. DD-PBE0's was 39%, r²SCAN's 51% and PBEsol's 48%. Even the 16 d³ and d⁵ ions of V to Fe, which have little orbital moment, were all too small in size in HSE06, by 30 to 57%. The 5 d⁷ and d⁸ ions of Co, Ni and Cu, whose orbital term is left out, were all too large, by 15 to 216%. For nuclei other than transition-metal guests' own, the method passed its check against 73 measured couplings of 45 centres: HSE06's median error in a coupling's size was 7%, with 65 within 30%. DD-PBE0's was 7%, r²SCAN's 10% and PBEsol's 19%. HSE06's median error in 16 measured quadrupole couplings' sizes was 8%, and 58 of 71 centres had the point group of their source's model. Signs weren't checked, and many of the measured values were read from abstracts or from others' tables. Another 8 measured centres have no finished calculation.", "known_error": "In tests in HSE06 on a few centres, the largest coupling of the atom with the most spin changed by up to 7% in a cell twice as large (5 centres, in SiC, AlN, Si₃N₄ and HfO₂), by up to 3% with a higher cutoff and finer grids (9 centres), and by under 1% when relaxed further (10). In the first two of those tests, weaker couplings changed by up to 11% and 6%. All of those were at the Γ point. For five more centres in smaller cells of InGaZnO₄, In₂O₃ and ZnO, three of them at a mean-value point, the higher cutoff and finer grids changed none by over 4%. In narrower gaps the spin reaches further, and the errors are larger: for Se⁺ in Si, in PBEsol, 512 sites on a mesh changed the nearest Si's coupling by about 20%, and a weaker one by over a factor of two. Each PAW file was tested on a few small radicals or free ions, against all-electron X2C in PySCF in the same functional, with the coupling's operator by our own code. Each isotope below has VASP's error in a for the worst test with s-like spin, and for the worst with pure p or d spin, whose a comes from polarisation alone, where there was such a test. Those errors are percentages of the all-electron HSE06 value, and a positive one lies on the side away from zero. With p or d spin, much of r²SCAN's and PBEsol's difference from HSE06 in a is this error in the core's treatment, so b and the atoms' spins compare the functionals more fairly. The field gradients weren't tested in that way. Quadrupole couplings of B, Zn, Ga, Ge and In may be somewhat off. Searching 47 defects again, with three times the random moves, found a state that was over 0.1 eV lower at 5 of their 154 stable charges (3%), all in oxides.", "definitions": "Couplings are for H = S·A·I, with the state's whole spin S, and include the sign of the isotope's magnetic moment. The isotropic part a is the contact term. The axial part b is half of the dipolar principal value of largest size, so an axial tensor has a + 2b along its axis and a − b across it. At g = 2, 28.0 MHz splits a line by 1 mT. Vzz is the electric field gradient's principal value of largest size, and η is |Vxx − Vyy|/|Vzz|. In the methods other than HSE06, b and Vzz are from the principal values whose axes lie nearest to HSE06's. An atom's spin is the net spin, in electrons, of all the space that is nearer to it than to any other atom, so a vacancy's is shared among its neighbours. The parts by angular momentum are those within its PAW sphere, which misses much of a diffuse orbital and can take in some of a neighbour's. Places are in Å from the defect's middle. They and the axes are in the Cartesian frame of the primitive cell below. A small v is a vacancy.", "notes": ["Another state, with S = 1/2, was relaxed too, and in HSE06 lies 0.25 eV above this one.", "Spin lies in the d shell of Fe. Except in high-spin d⁵ and octahedral d³, the missing orbital term can change its couplings by up to a factor of three, or even their sign."], "structure_in_HSE06": {"in_words": "One Fe lies between the sites, with 10 Si at 2.39 to 2.94 Å. One H lies between the sites, with 1 Si at 1.58 Å. Those two atoms are 3.47 Å apart.", "atoms_as_element_x_y_z_spin": ["Fe 1.23 0.05 -1.23 2.78", "H -1.23 -0.05 1.23 0.02", "Si -0.34 0.92 0.35 0.02", "Si 1.29 2.50 -1.29 0.08", "Si -2.74 -1.53 -0.01 0.01", "Si 0.01 -1.53 2.74 0.01", "Si -2.73 1.24 2.73 0.00", "Si 2.77 1.27 -2.76 0.02", "Si -0.02 -1.53 -2.76 0.02", "Si 2.76 -1.53 0.02 0.02", "Si -1.46 -0.19 -1.45 -0.03", "Si 1.45 -0.19 1.46 -0.03", "Si -1.41 2.68 1.41 -0.01", "Si -1.36 -2.86 1.36 0.00", "Si -4.07 -0.13 1.35 0.00", "Si -1.35 -0.13 4.07 0.00", "Si 1.38 -0.12 -4.09 0.00", "Si 4.10 -0.12 -1.38 0.00", "Si 1.36 -2.88 -1.35 -0.01"]}, "spin_on_all_atoms_by_element": {"HSE06": {"Fe": 2.78, "H": 0.02, "Si": 0.21}, "DD-PBE0": {"Fe": 2.51, "H": 0.02, "Si": 0.47}, "r²SCAN": {"Fe": 2.56, "H": 0.02, "Si": 0.41}, "PBEsol": {"Fe": 2.16, "H": 0.02, "Si": 0.82}, "PBEsol on the mesh": {"Fe": 2.23, "H": 0.03, "Si": 0.74}}, "isotopes": {"⁵⁷Fe": {"I": "1/2", "γ/2π_MHz/T": 1.379, "natural_abundance_percent": 2.119, "tests_on_radicals": {"with pure d spin": {"all_electron_a_in_HSE06_MHz": -40.0, "VASP's_error_percent": {"HSE06": -3, "r²SCAN": 23, "PBEsol": 2}}}}, "¹H": {"I": "1/2", "γ/2π_MHz/T": 42.577, "natural_abundance_percent": 99.9885, "tests_on_radicals": {"with s-like spin": {"all_electron_a_in_HSE06_MHz": 1440, "VASP's_error_percent": {"HSE06": 0, "r²SCAN": 1, "PBEsol": 0}}}}, "²⁹Si": {"I": "1/2", "γ/2π_MHz/T": -8.465, "natural_abundance_percent": 4.6832, "tests_on_radicals": {"with s-like spin": {"all_electron_a_in_HSE06_MHz": -416, "VASP's_error_percent": {"HSE06": 1, "r²SCAN": -5, "PBEsol": 2}}, "with pure p spin": {"all_electron_a_in_HSE06_MHz": -145, "VASP's_error_percent": {"HSE06": 3, "r²SCAN": -15, "PBEsol": 8}}, "VASP's_error_in_b_in_HSE06_percent": -1}}}, "about_the_shells": "No symmetry was imposed on the runs. The approximate point group has those of the crystal's operations that keep the nearby atoms within 0.07 Å (0.2 Å in a flexible network, if its bonds match), and the main spins and their couplings within 15%, in HSE06 or on a mesh if one was run. Spins and tensors are averaged over it, since the supercell and its k-point often have less symmetry than the defect. Where they split like nuclei by more than that, the group found is too low. A shell is the nuclei of one element that lie about as far from the defect's middle and whose principal values match within about 5% of the largest, by symmetry or by chance. Its values are their mean, and its place, neighbours and axis are those of one of them. Only the defect's own atoms, those with the most spin and the most strongly coupled are given, and none that lies nearly as close to the defect's image in the next cell. The values are for one frozen structure, whose spin can be gathered on fewer atoms than ESR finds. A real centre that hops or tunnels between like distortions shows their average, and one on another of the host's sites may differ.", "approximate_point_group": "Cs", "shells": [{"nucleus": "⁵⁷Fe", "count": 1, "role": "the defect's own and the one with the most spin in HSE06", "place_Å": "1.23 0.05 -1.23", "neighbours": "9 Si at 2.39 to 2.88 Å", "spin_on_each_atom": {"HSE06": 2.777, "DD-PBE0": 2.507, "r²SCAN": 2.562, "PBEsol": 2.156, "PBEsol on the mesh": 2.228}, "spin_in_its_sphere_in_HSE06": {"s": 0.017, "p": 0.018, "d": 2.704}, "isotropic_a_MHz": {"HSE06": -14.0, "DD-PBE0": -12.0, "r²SCAN": -9.08, "PBEsol": -9.92, "PBEsol on the mesh": -10.4}, "core's_part_of_a_in_HSE06_MHz": -29.9, "axial_b_MHz": {"HSE06": -2.64, "DD-PBE0": -2.34, "r²SCAN": -1.92, "PBEsol": -1.32, "PBEsol on the mesh": -1.93}, "principal_values_in_HSE06_MHz": [-19.3, -13.2, -9.47], "axis_of_b_in_HSE06": "0.71 0.00 0.71"}, {"nucleus": "¹H", "count": 1, "role": "the defect's own", "place_Å": "-1.23 -0.05 1.23", "from_the_nearest_atom_with_the_most_spin_Å": 3.47, "neighbours": "1 Si at 1.58 Å", "spin_on_each_atom": {"HSE06": 0.016, "DD-PBE0": 0.022, "r²SCAN": 0.023, "PBEsol": 0.024, "PBEsol on the mesh": 0.028}, "spin_in_its_sphere_in_HSE06": {"s": 0.005}, "isotropic_a_MHz": {"PBEsol": 8.76, "PBEsol on the mesh": 12.6}, "axial_b_MHz": {"HSE06": 1.64, "DD-PBE0": 1.5, "r²SCAN": 1.53, "PBEsol": 1.32, "PBEsol on the mesh": 1.37}, "principal_values_in_HSE06_MHz": [9.94, 5.04, 4.99], "axis_of_b_in_HSE06": "0.71 0.04 -0.71"}, {"nucleus": "²⁹Si", "count": 1, "place_Å": "1.29 2.50 -1.29", "from_the_nearest_atom_with_the_most_spin_Å": 2.44, "neighbours": "3 Si at 2.36 to 2.42 Å and 1 Fe at 2.44 Å", "spin_on_each_atom": {"HSE06": 0.084, "DD-PBE0": 0.128, "r²SCAN": 0.137, "PBEsol": 0.118, "PBEsol on the mesh": 0.138}, "spin_in_its_sphere_in_HSE06": {"s": 0.006, "p": 0.031, "d": -0.003}, "isotropic_a_MHz": {"HSE06": -19.2, "DD-PBE0": -26.3, "r²SCAN": -31.8, "PBEsol": -23.8, "PBEsol on the mesh": -30.9}, "axial_b_MHz": {"HSE06": -4.54, "DD-PBE0": -6.18, "r²SCAN": -6.61, "PBEsol": -5.67, "PBEsol on the mesh": -6.21}, "principal_values_in_HSE06_MHz": [-28.3, -15.0, -14.4], "axis_of_b_in_HSE06": "0.70 0.11 -0.70"}, {"nucleus": "²⁹Si", "count": 1, "place_Å": "4.12 2.62 -4.12", "from_the_nearest_atom_with_the_most_spin_Å": 4.83, "neighbours": "4 Si at 2.34 to 2.35 Å", "spin_on_each_atom": {"HSE06": 0.025, "DD-PBE0": 0.037, "r²SCAN": 0.038, "PBEsol": 0.038, "PBEsol on the mesh": 0.041}, "spin_in_its_sphere_in_HSE06": {"s": 0.003, "p": 0.011}, "isotropic_a_MHz": {"HSE06": -9.61, "DD-PBE0": -11.1, "r²SCAN": -12.3, "PBEsol": -9.66, "PBEsol on the mesh": -11.3}, "axial_b_MHz": {"HSE06": -1.3, "DD-PBE0": -1.87, "r²SCAN": -1.95, "PBEsol": -1.86, "PBEsol on the mesh": -1.99}, "principal_values_in_HSE06_MHz": [-12.2, -8.38, -8.23], "axis_of_b_in_HSE06": "0.56 0.62 -0.56"}, {"nucleus": "²⁹Si", "count": 1, "place_Å": "1.36 -2.88 -1.35", "from_the_nearest_atom_with_the_most_spin_Å": 2.94, "neighbours": "4 Si at 2.36 to 2.39 Å", "spin_on_each_atom": {"HSE06": -0.007, "DD-PBE0": -0.001, "r²SCAN": -0.007, "PBEsol": 0.004, "PBEsol on the mesh": 0.004}, "spin_in_its_sphere_in_HSE06": {"s": 0.003, "p": -0.005, "d": 0.002}, "isotropic_a_MHz": {"HSE06": -10.5, "DD-PBE0": -12.5, "r²SCAN": -11.7, "PBEsol": -14.0, "PBEsol on the mesh": -14.8}, "axial_b_MHz": {"HSE06": -0.76, "DD-PBE0": -0.85, "r²SCAN": -0.82, "PBEsol": -0.82, "PBEsol on the mesh": -0.83}, "principal_values_in_HSE06_MHz": [-12.0, -10.3, -9.12], "axis_of_b_in_HSE06": "0.00 1.00 0.00"}, {"nucleus": "²⁹Si", "count": 1, "place_Å": "-0.34 0.92 0.35", "from_the_nearest_atom_with_the_most_spin_Å": 2.39, "neighbours": "1 H at 1.58 Å, 3 Si at 2.32 to 2.39 Å and 1 Fe at 2.39 Å", "spin_on_each_atom": {"HSE06": 0.019, "DD-PBE0": 0.035, "r²SCAN": 0.035, "PBEsol": 0.045, "PBEsol on the mesh": 0.044}, "spin_in_its_sphere_in_HSE06": {"s": 0.002, "p": 0.007, "d": -0.002}, "isotropic_a_MHz": {"HSE06": -8.3, "DD-PBE0": -6.95, "r²SCAN": -10.2, "PBEsol": -6.1, "PBEsol on the mesh": -4.54}, "axial_b_MHz": {"HSE06": -1.84, "DD-PBE0": -2.09, "r²SCAN": -2.39, "PBEsol": -2.1, "PBEsol on the mesh": -2.07}, "principal_values_in_HSE06_MHz": [-12.0, -7.66, -5.26], "axis_of_b_in_HSE06": "0.71 0.00 0.71"}, {"nucleus": "²⁹Si", "count": 2, "place_Å": "4.10 -0.12 -1.38", "from_the_nearest_atom_with_the_most_spin_Å": 2.88, "neighbours": "4 Si at 2.36 to 2.39 Å and 1 Fe at 2.88 Å", "spin_on_each_atom": {"HSE06": -0.002, "DD-PBE0": 0.004, "r²SCAN": 0.0, "PBEsol": 0.011, "PBEsol on the mesh": 0.013}, "spin_in_its_sphere_in_HSE06": {"s": 0.003, "p": -0.001, "d": 0.002}, "isotropic_a_MHz": {"HSE06": -8.78, "DD-PBE0": -9.38, "r²SCAN": -9.22, "PBEsol": -9.54, "PBEsol on the mesh": -10.3}, "axial_b_MHz": {"HSE06": -0.5, "DD-PBE0": -0.55, "r²SCAN": -0.52, "PBEsol": -0.74, "PBEsol on the mesh": -0.64}, "principal_values_in_HSE06_MHz": [-9.78, -8.6, -7.96], "axis_of_b_in_HSE06": "0.99 0.10 0.06"}, {"nucleus": "²⁹Si", "count": 1, "place_Å": "2.77 1.27 -2.76", "from_the_nearest_atom_with_the_most_spin_Å": 2.49, "neighbours": "4 Si at 2.34 to 2.42 Å and 1 Fe at 2.49 Å", "spin_on_each_atom": {"HSE06": 0.02, "DD-PBE0": 0.043, "r²SCAN": 0.038, "PBEsol": 0.063, "PBEsol on the mesh": 0.061}, "spin_in_its_sphere_in_HSE06": {"s": -0.002, "p": 0.004, "d": 0.003}, "isotropic_a_MHz": {"HSE06": 4.61, "DD-PBE0": 4.14, "r²SCAN": 2.66, "PBEsol": 1.91, "PBEsol on the mesh": 1.5}, "axial_b_MHz": {"HSE06": 1.06, "DD-PBE0": 1.27, "r²SCAN": 1.34, "PBEsol": 1.5, "PBEsol on the mesh": 1.34}, "principal_values_in_HSE06_MHz": [6.72, 3.72, 3.37], "axis_of_b_in_HSE06": "0.63 0.46 -0.63"}], "agreement_between_methods": {"about": "Each is against HSE06. The overlap is 1 − Σ|s − s′|/Σ(|s| + |s′|) over all atoms, and is 1 where their spins are the same. The counts and the mean are over the shells above that have a principal value of 5 MHz or more in HSE06, and the mean is of the changes' sizes, in the principal value whose axis lies nearest to that of HSE06's largest.", "DD-PBE0": {"overlap_of_the_atoms'_spins": 0.91, "shells_with_the_same_sign_of_a": "8 of 8", "same_strongest_shell": true, "mean_change_in_the_largest_principal_value_percent": 16}, "r²SCAN": {"overlap_of_the_atoms'_spins": 0.93, "shells_with_the_same_sign_of_a": "8 of 8", "same_strongest_shell": true, "mean_change_in_the_largest_principal_value_percent": 29}, "PBEsol": {"overlap_of_the_atoms'_spins": 0.8, "shells_with_the_same_sign_of_a": "8 of 8", "same_strongest_shell": true, "mean_change_in_the_largest_principal_value_percent": 21}}, "host_crystal": {"space_group": "Fd-3m", "primitive_cell_Å": ["0.0000 2.7221 -2.7221", "-2.7221 -2.7221 0.0000", "0.0000 2.7221 2.7221"], "supercell_matrix": [[-3, -6, -3], [-3, 0, 3], [-3, 0, -3]], "nearest_image_Å": 16.3}, "run_times": ["a rough start in PBEsol or PBEsol+U, an HSE06 relaxation, and the couplings in HSE06 and then in the three other methods, and in PBEsol on a mesh, in VASP (218 atoms): 9,218 s on 32 vCPUs (AMD EPYC).", "a rough start in PBEsol or PBEsol+U and an HSE06 relaxation of the other state, in VASP (218 atoms): 4,177 s on 32 vCPUs (AMD EPYC)."]}